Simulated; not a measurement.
{"formula": "Cu2CdSnSe2S2", "space_group": "C2", "property": "point defect", "of": {"defect": "S vacancy"}, "method": {"name": "DD-RSH-CAM supercell at one k-point, with the atoms held where r²SCAN left them after a search in PBEsol, and corrected for its size", "program": "VASP 6.6.1, with our DFT code for the band gap and the permittivities, and pydefect 0.10.1 for the correction", "known_error": "Seven anion vacancies' levels were 0.2 eV from measured ones on average."}, "notes": ["The remaining notes are on the crystal's structure and ground state.", "r²SCAN puts Cu's and Ag's filled d levels too high, so such a compound's gap is typically 0.6 to 1.1 eV too narrow, and can close."], "caution": "Some of these results are doubtful; see the notes after them.", "structure": {"cell": {"a": 12.514, "b": 5.706, "c": 5.722, "beta": 116.73}, "sites": [["Cu", "4c", 0.2497, 0, 0.7203], ["Cd", "2a", 0, 0.992, 0], ["Sn", "2b", 0, 0.5105, 0.5], ["Se", "4c", 0.143, 0.2598, 0.8858], ["S", "4c", 0.1374, 0.7453, 0.3945]], "relaxed_in": "r²SCAN", "starting_structure": "a calculated one from the Open Quantum Materials Database"}, "values": {"host_band_gap_eV": 1.2, "stable_charges": [0], "further_charges_may_be_stable": true, "transition_levels": []}, "ground_state": {"method": "r²SCAN", "program": "our DFT code", "energy_above_hull_meV_per_atom": 16, "magnetic_order": "none"}, "notes_on_the_results": {"notes": ["Those differ slightly, which adds to the error of any difference between the runs, and can by itself fail a check.", "Charges from +2 to 0 were calculated, in a supercell of 48 atoms whose images lie 10.6 Å apart. There, at one mean-value k-point, away from Γ, VASP relaxed six defect structures with PBEsol, and then, with r²SCAN, the best at each charge that the defect held. A relaxation stops, often at its first step in the second functional, once it is predicted to gain under 4 meV more in the first or 8 meV in the second, and that gain is counted. One that runs out of steps may have up to 50 meV left. The size correction (after Kumagai and Oba) uses a static permittivity of 12.2 to 12.8 by axis, from our DFT code's perturbation theory with r²SCAN. That functional gives this crystal a direct gap of only 0.12 eV, so the permittivity is a rough one, from a coarse k-mesh that avoids the points of high symmetry.", "VASP then ran DD-RSH-CAM on one of the defect's structures and on the perfect cell, with the atoms held. Those are the states that were stable in r²SCAN or might become so, and the hybrid hasn't tested any other charge. The valence-band top is the perfect cell's highest level, moved by r²SCAN's step from its k-point to the true top, and the gap of 1.2 eV is DD-RSH-CAM's by our DFT code. These values leave out spin–orbit coupling, which hardly changes the ground state's gap. DD-RSH-CAM's share of exact exchange falls from 100% at short range to 8% at long range, which is the inverse of the crystal's electronic permittivity, and is half way between at 0.4 Å. In our tests DD-RSH-CAM gives Cu₂O its measured gap, but makes those of CuCl, CuBr and CuI 0.5 to 0.8 eV too wide.", "The defect is neutral at every Fermi level, with no level found in the gap. No positive state was found to be stable in the gap. No negative state was found to be stable in the gap.", "Counting from the valence-band top, the study from r²SCAN's energies, in HSE06's gap of 0.9 eV, has no level in the gap.", "At a charge of 0, its 2 nearest Cu (at first 2.28 Å away) move about 0.75 Å outwards, its nearest Sn (at first 2.46 Å away) moves about 0.45 Å inwards, and its nearest Cd (at first 2.56 Å away) moves about 0.3 Å inwards.", "No run was made at a negative charge, since the search stops where PBEsol shows no level of the defect's own for more electrons, so such a state isn't ruled out."]}, "run_times": {"this_property": ["Our DFT code, r²SCAN DFPT permittivity and Born charges with their ground state (8 atoms, 200 k-points, 10×10×10 k-mesh for the density and further k-points of its own for the field's response): 2.1 min on 16 vCPUs (AMD EPYC).", "Our DFT code, RPA@r²SCAN dielectric matrix at one q-point with its ground state (8 atoms, 4 k-points, 761 empty bands, 150 eV screening cutoff): 20 s on 16 vCPUs (AMD EPYC).", "Our DFT code, DD-RSH-CAM single point (8 atoms, 75 k-points): 1.9 min on 16 vCPUs (AMD EPYC).", "Our DFT code, DD-RSH-CAM's screened stand-in single point with band energies (8 atoms, 75 k-points, bands at 1 k-point): 2.1 min on 16 vCPUs (AMD EPYC).", "Our DFT code, r²SCAN single point (8 atoms, 48 k-points): 10 s on 4 vCPUs (AMD EPYC).", "Our DFT code, HSE06 single point with band energies, 2 runs (8 atoms, 75 k-points): 2.0 min (bands at 1 k-point) and 2.0 min (bands at 5 k-points) on 16 vCPUs (AMD EPYC).", "Our DFT code, HSE06 single point (8 atoms, 75 k-points): 82 s on 16 vCPUs (AMD EPYC).", "Our DFT code, r²SCAN single point with band energies (8 atoms, 5×5×5 k-mesh, bands at 4 k-points): 16 s on 4 vCPUs (AMD EPYC).", "Our DFT code, r²SCAN DFPT permittivity and Born charges with their ground state (8 atoms, 48 k-points): 2.9 min on 16 vCPUs (AMD EPYC).", "Our DFT code, r²SCAN DFPT Γ-point phonons with their ground state (8 atoms, 48 k-points): 16 min on 16 vCPUs (AMD EPYC).", "pydefect, finite-size charge corrections, 3 runs: 2 to 3 s each on 4 vCPUs (AMD EPYC), summing to 7 s.", "Its runs, timed or not, include those on the perfect crystal, and the semilocal search for the defect's structures."]}}